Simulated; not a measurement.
{"material": "Rh(001) on La₂O₃(0001) (A-type sesquioxide structure)", "family": "metal films on oxides and halides", "design": {"metal": "Rh(001)", "substrate": "La2O3(0001)"}, "interface": "Rh(001) on La₂O₃(0001) (A-type sesquioxide structure)", "metal_structure": "fcc", "model": "A clean film on a clean face, at 0 K. It is strained to a common cell with at least six of its atoms to a layer, and never to a smaller one or a multiple of that, even where the two lattices match, so it usually meets the face at many different sites. The work of adhesion is the work to part them, or twice the metal's surface energy if that is less. The contact angle follows from it by the Young–Dupré equation.", "method": "r²SCAN+rVV10 with PAW at 450 eV, in the DFT code. The learned potential PET-MAD searched for the face's reconstruction and the film's placing, and DFT relaxed the lowest that it found, with the ceramic's lower half held and the film's outer layers rigid. There is no dipole correction. Each material's crystal and surface energy, and an insulator's band edges, were calculated once beforehand, and aren't among this design's timed runs.", "check_against_measurements": {"summary": "The work of adhesion was compared with published wetting, mostly read at second hand (Harding 1970, Ogino 1973, Li 1992, Gladkikh 2015, and others). Nearly all is of liquid drops, whose works were divided by 0.78, the median ratio of the liquids' measured tensions to the calculated surface energies. On 46 pairs, changes were 0.73 J/m² off, against 0.84 for predicting none, but changes of substrate alone were no better than predicting none, and Fe, Co and Ni on silica came out about 1 J/m² too low. So the least change is supported only for a change of metal. A single contact angle, fitted to all pairs, does better, at 0.60. Pairs that reacted in the laboratory were left out, though some are allowed here, such as Ti on MgO. The angle was not scored, and the height and the barrier are unchecked. Three pairs that were found later, on Y₂O₃ and BaTiO₃, were missed by 0.4 to 0.6 J/m², and leave those figures nearly as they are. Only 16 of the listed crystals were compared, so the rest are unchecked, as are films of Sb, Bi and compounds.", "properties": {"work of adhesion": {"bar": "missed, with an error in a change of 0.73 J/m² where at most 0.45 was allowed, and 73% of signs right where 80% were needed", "least_change_taken_as_resolved": "0.8 J/m²"}}, "failed": {"a work of adhesion's change between two substrates": "an error in a change of 0.68 J/m², against a bar of 0.45 and 0.60 for predicting no change"}}, "work_of_adhesion_J_per_m2": 1.63, "work_to_part_J_per_m2": 1.63, "work_to_part_before_sides_relax_J_per_m2": 2.04, "work_to_part_by_PET_MAD_J_per_m2": 1.17, "contact_angle_degrees": 118, "metal_surface_energy_J_per_m2": 3.08, "ceramic_surface_energy_mean_of_both_faces_J_per_m2": 0.98, "first_layer_above_highest_ceramic_atom_angstrom": 1.69, "first_layer_to_nearest_ceramic_atom": {"Rh–O": {"least_angstrom": 2.09, "mean_angstrom": 2.53}, "Rh–La": {"least_angstrom": 2.87, "mean_angstrom": 3.13}}, "in_the_top_angstrom_of_a_cell_of_the_bare_face": "1 O and 1 La", "area_angstrom2": 106.9, "film_principal_strains": [0.0161, -0.0222], "angle_as_laid_between_film_shortest_in_plane_bond_and_face_shortest_repeat_degrees": 0.0, "k_mesh": [3, 2, 1], "electron_barrier_with_HSE06_edges_eV": 2.4, "ceramic_HSE06_gap_on_its_mesh_eV": 5.29, "barrier_range_over_the_middle_atoms_eV": 0.4, "barrier_definition": "The bulk's HSE06 conduction edge, lined up on the electrostatic potential at the slab's middle atoms, less the slab's r²SCAN+rVV10 Fermi level. The range is the span of those atoms' line-ups. That span is between single sites of a thin, relaxed slab, and isn't the mean's error. In 173 test designs the innermost atoms alone moved the mean by at most about 0.25 eV.", "bulk_HSE06_and_r2SCAN_edges_seconds_on_16_CPUs": 53, "structure_relaxed_by_PET_MAD": {"cell_angstrom": [[7.857, 0.0, 0.0], [0.0, 13.609, 0.0], [0.0, 0.0, 29.185]], "elements": ["O", "O", "O", "O", "O", "O", "O", "O", "La", "La", "La", "La", "La", "La", "La", "La", "O", "O", "O", "O", "O", "O", "O", "O", "La", "La", "La", "La", "La", "La", "La", "La", "O", "O", "O", "O", "O", "O", "O", "O", "O", "O", "O", "O", "O", "O", "O", "O", "La", "La", "La", "La", "La", "La", "La", "La", "O", "O", "O", "O", "O", "O", "O", "O", "La", "La", "La", "La", "La", "La", "La", "La", "O", "O", "O", "O", "O", "O", "O", "O", "Rh", "Rh", "Rh", "Rh", "Rh", "Rh", "Rh", "Rh", "Rh", "Rh", "Rh", "Rh", "Rh", "Rh", "Rh", "Rh", "Rh", "Rh", "Rh", "Rh", "Rh", "Rh", "Rh", "Rh", "Rh", "Rh", "Rh", "Rh", "Rh", "Rh", "Rh", "Rh", "Rh", "Rh", "Rh", "Rh", "Rh", "Rh", "Rh", "Rh", "Rh", "Rh", "Rh", "Rh", "Rh", "Rh", "Rh", "Rh", "Rh", "Rh", "Rh", "Rh", "Rh", "Rh", "Rh", "Rh", "Rh", "Rh", "Rh", "Rh"], "positions_angstrom": [[0.006, 2.272, 5.5], [3.934, 2.272, 5.5], [1.97, 5.675, 5.5], [0.006, 9.077, 5.5], [5.898, 5.675, 5.5], [3.934, 9.077, 5.5], [1.97, 12.479, 5.5], [5.898, 12.479, 5.5], [1.982, 1.147, 6.103], [5.91, 1.147, 6.103], [3.946, 4.549, 6.103], [1.982, 7.951, 6.103], [0.018, 4.549, 6.103], [5.91, 7.951, 6.103], [3.946, 11.354, 6.103], [0.018, 11.354, 6.103], [7.838, 13.595, 7.606], [3.91, 13.595, 7.606], [1.945, 3.388, 7.606], [7.838, 6.79, 7.606], [5.874, 3.388, 7.606], [3.91, 6.79, 7.606], [1.945, 10.192, 7.606], [5.874, 10.192, 7.606], [0.004, 2.271, 9.084], [3.933, 2.271, 9.084], [1.968, 5.673, 9.084], [0.004, 9.076, 9.084], [5.897, 5.673, 9.084], [3.933, 9.076, 9.084], [1.968, 12.478, 9.084], [5.897, 12.478, 9.084], [1.964, 1.134, 9.743], [5.893, 1.134, 9.743], [3.929, 4.536, 9.743], [1.964, 7.939, 9.743], [-0.0, 4.536, 9.743], [5.893, 7.939, 9.743], [3.929, 11.341, 9.743], [-0.0, 11.341, 9.743], [0.0, 2.22, 11.451], [3.929, 2.303, 11.621], [1.968, 5.658, 11.613], [0.004, 9.065, 11.576], [5.892, 5.656, 11.608], [3.929, 9.115, 11.461], [1.931, 12.479, 11.523], [5.925, 12.48, 11.523], [1.945, 1.143, 12.187], [5.91, 1.144, 12.187], [3.931, 4.576, 12.28], [2.02, 7.954, 12.186], [-0.001, 4.441, 12.234], [5.838, 7.954, 12.185], [3.926, 11.375, 12.159], [-0.003, 11.326, 12.184], [7.855, -0.033, 13.811], [3.924, -0.112, 13.738], [1.644, 3.153, 13.762], [7.854, 6.718, 14.026], [6.21, 3.163, 13.753], [3.939, 7.174, 13.582], [2.052, 10.277, 13.731], [5.805, 10.278, 13.73], [7.851, 2.17, 15.281], [3.919, 2.251, 15.254], [1.936, 5.655, 15.368], [7.856, 8.968, 15.348], [5.903, 5.658, 15.364], [3.927, 9.145, 15.136], [1.953, 12.428, 15.198], [5.895, 12.429, 15.202], [2.075, 1.004, 15.98], [5.768, 1.006, 15.976], [3.922, 4.563, 14.793], [2.072, 7.979, 15.944], [7.849, 4.493, 16.319], [5.785, 7.983, 15.951], [3.925, 11.367, 16.235], [7.854, 11.272, 15.843], [10.425, 22.098, 17.92], [10.492, 19.413, 18.142], [10.488, 16.772, 18.076], [10.439, 14.079, 17.929], [10.48, 24.877, 17.973], [7.852, 22.15, 18.172], [7.852, 19.484, 18.003], [7.853, 16.75, 18.042], [7.853, 14.011, 18.093], [7.853, 24.904, 17.895], [13.138, 22.1, 17.923], [13.067, 19.414, 18.139], [13.074, 16.773, 18.079], [13.126, 14.082, 17.927], [13.085, 24.878, 17.971], [11.778, 23.458, 19.832], [11.777, 20.849, 19.903], [11.777, 18.058, 19.938], [11.778, 15.353, 19.886], [11.778, 12.708, 19.814], [9.183, 23.573, 19.851], [9.151, 20.786, 19.923], [9.156, 18.093, 19.945], [9.149, 15.387, 19.886], [9.174, 12.628, 19.848], [6.515, 23.571, 19.853], [6.546, 20.787, 19.923], [6.54, 18.094, 19.945], [6.549, 15.386, 19.885], [6.525, 12.628, 19.847], [10.467, 22.171, 21.791], [10.467, 19.449, 21.791], [10.467, 16.727, 21.791], [10.467, 14.005, 21.791], [10.467, 24.893, 21.791], [7.848, 22.171, 21.791], [7.848, 19.449, 21.791], [7.848, 16.727, 21.791], [7.848, 14.005, 21.791], [7.848, 24.893, 21.791], [13.086, 22.171, 21.791], [13.086, 19.449, 21.791], [13.086, 16.727, 21.791], [13.086, 14.005, 21.791], [13.086, 24.893, 21.791], [11.777, 23.532, 23.685], [11.777, 20.81, 23.685], [11.777, 18.088, 23.685], [11.777, 15.366, 23.685], [11.777, 12.644, 23.685], [9.158, 23.532, 23.685], [9.158, 20.81, 23.685], [9.158, 18.088, 23.685], [9.158, 15.366, 23.685], [9.158, 12.644, 23.685], [6.539, 23.532, 23.685], [6.539, 20.81, 23.685], [6.539, 18.088, 23.685], [6.539, 15.366, 23.685], [6.539, 12.644, 23.685]]}, "structure_relaxed_by_DFT": {"cell_angstrom": [[7.857, 0.0, 0.0], [0.0, 13.609, 0.0], [0.0, 0.0, 29.185]], "elements": ["O", "O", "O", "O", "O", "O", "O", "O", "La", "La", "La", "La", "La", "La", "La", "La", "O", "O", "O", "O", "O", "O", "O", "O", "La", "La", "La", "La", "La", "La", "La", "La", "O", "O", "O", "O", "O", "O", "O", "O", "O", "O", "O", "O", "O", "O", "O", "O", "La", "La", "La", "La", "La", "La", "La", "La", "O", "O", "O", "O", "O", "O", "O", "O", "La", "La", "La", "La", "La", "La", "La", "La", "O", "O", "O", "O", "O", "O", "O", "O", "Rh", "Rh", "Rh", "Rh", "Rh", "Rh", "Rh", "Rh", "Rh", "Rh", "Rh", "Rh", "Rh", "Rh", "Rh", "Rh", "Rh", "Rh", "Rh", "Rh", "Rh", "Rh", "Rh", "Rh", "Rh", "Rh", "Rh", "Rh", "Rh", "Rh", "Rh", "Rh", "Rh", "Rh", "Rh", "Rh", "Rh", "Rh", "Rh", "Rh", "Rh", "Rh", "Rh", "Rh", "Rh", "Rh", "Rh", "Rh", "Rh", "Rh", "Rh", "Rh", "Rh", "Rh", "Rh", "Rh", "Rh", "Rh", "Rh", "Rh"], "positions_angstrom": [[0.006, 2.272, 5.5], [3.934, 2.272, 5.5], [1.97, 5.675, 5.5], [0.006, 9.077, 5.5], [5.898, 5.675, 5.5], [3.934, 9.077, 5.5], [1.97, 12.479, 5.5], [5.898, 12.479, 5.5], [1.982, 1.147, 6.103], [5.91, 1.147, 6.103], [3.946, 4.549, 6.103], [1.982, 7.951, 6.103], [0.018, 4.549, 6.103], [5.91, 7.951, 6.103], [3.946, 11.354, 6.103], [0.018, 11.354, 6.103], [7.838, 13.595, 7.606], [3.91, 13.595, 7.606], [1.945, 3.388, 7.606], [7.838, 6.79, 7.606], [5.874, 3.388, 7.606], [3.91, 6.79, 7.606], [1.945, 10.192, 7.606], [5.874, 10.192, 7.606], [0.004, 2.271, 9.084], [3.933, 2.271, 9.084], [1.968, 5.673, 9.084], [0.004, 9.076, 9.084], [5.897, 5.673, 9.084], [3.933, 9.076, 9.084], [1.968, 12.478, 9.084], [5.897, 12.478, 9.084], [1.964, 1.134, 9.743], [5.893, 1.134, 9.743], [3.929, 4.536, 9.743], [1.964, 7.939, 9.743], [0.0, 4.536, 9.743], [5.893, 7.939, 9.743], [3.929, 11.341, 9.743], [0.0, 11.341, 9.743], [0.001, 2.217, 11.458], [3.929, 2.29, 11.632], [1.973, 5.661, 11.597], [0.0, 9.068, 11.589], [5.885, 5.661, 11.597], [3.929, 9.102, 11.47], [1.934, 12.48, 11.532], [5.925, 12.48, 11.532], [1.947, 1.144, 12.19], [5.912, 1.144, 12.19], [3.929, 4.576, 12.28], [2.013, 7.94, 12.188], [0.0, 4.46, 12.222], [5.845, 7.94, 12.188], [3.929, 11.364, 12.144], [0.001, 11.323, 12.18], [7.857, -0.013, 13.777], [3.928, -0.136, 13.718], [1.651, 3.216, 13.737], [7.856, 6.691, 13.916], [6.205, 3.215, 13.736], [3.928, 7.116, 13.576], [2.054, 10.263, 13.709], [5.8, 10.263, 13.709], [7.856, 2.169, 15.222], [3.927, 2.268, 15.226], [1.945, 5.65, 15.275], [7.856, 8.977, 15.268], [5.91, 5.651, 15.276], [3.927, 9.139, 15.108], [1.964, 12.427, 15.138], [5.889, 12.428, 15.138], [2.065, 1.005, 15.871], [5.789, 1.005, 15.872], [3.928, 4.555, 14.771], [2.051, 7.975, 15.854], [7.855, 4.525, 16.259], [5.803, 7.976, 15.856], [3.925, 11.345, 16.2], [7.855, 11.27, 15.759], [10.432, 22.099, 17.853], [10.487, 19.434, 18.076], [10.484, 16.767, 18.025], [10.457, 14.085, 17.852], [10.455, 24.889, 17.901], [7.853, 22.173, 18.108], [7.853, 19.508, 17.919], [7.853, 16.752, 17.953], [7.853, 14.018, 18.042], [7.854, 24.915, 17.846], [13.132, 22.1, 17.854], [13.077, 19.434, 18.076], [13.079, 16.768, 18.025], [13.106, 14.086, 17.852], [13.109, 24.89, 17.902], [11.782, 23.493, 19.784], [11.782, 20.875, 19.83], [11.782, 18.071, 19.866], [11.782, 15.353, 19.824], [11.782, 12.703, 19.762], [9.188, 23.57, 19.789], [9.158, 20.79, 19.85], [9.161, 18.105, 19.866], [9.156, 15.392, 19.819], [9.178, 12.633, 19.787], [6.519, 23.57, 19.789], [6.549, 20.79, 19.85], [6.546, 18.105, 19.866], [6.55, 15.392, 19.819], [6.528, 12.633, 19.787], [10.472, 22.18, 21.725], [10.472, 19.458, 21.725], [10.472, 16.736, 21.725], [10.472, 14.014, 21.725], [10.472, 24.902, 21.725], [7.853, 22.18, 21.725], [7.853, 19.458, 21.725], [7.853, 16.736, 21.725], [7.853, 14.014, 21.725], [7.853, 24.902, 21.725], [13.092, 22.18, 21.725], [13.092, 19.458, 21.725], [13.092, 16.736, 21.725], [13.092, 14.014, 21.725], [13.092, 24.902, 21.725], [11.782, 23.541, 23.619], [11.782, 20.819, 23.619], [11.782, 18.097, 23.619], [11.782, 15.375, 23.619], [11.782, 12.653, 23.619], [9.163, 23.541, 23.619], [9.163, 20.819, 23.619], [9.163, 18.097, 23.619], [9.163, 15.375, 23.619], [9.163, 12.653, 23.619], [6.544, 23.541, 23.619], [6.544, 20.819, 23.619], [6.544, 18.097, 23.619], [6.544, 15.375, 23.619], [6.544, 12.653, 23.619]]}, "notes_on_the_results": {"warnings": ["The ceramic's highest atom, from which the height is taken, is one O that stands 0.47 Å higher than the top of the bare face. It needn't have risen alone."]}, "run_times": ["search of a film's placings with PET-MAD (140 atoms): 128 s on 16 vCPUs (AMD EPYC).", "r²SCAN+rVV10 relaxation of a slab, 5 runs (60 to 140 atoms): 28 to 627 s each on 16 vCPUs (AMD EPYC).", "r²SCAN+rVV10 levels of a slab (140 atoms): 125 s on 16 vCPUs (AMD EPYC)."]}